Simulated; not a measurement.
{"series": "Exchange of hydroxide, oxide or water for C₆H₆O, to give Zr(IV) with 1 × phenolate, at a net charge of q", "what_changes": "the net charge q, by protons", "about": "These values are gathered from the members' own records, and the series may have further members that aren't given here. A pair of members is compared in the methods that have both. The methods disagree on it if two put it in opposite orders, each by more than any stated margin, and it's otherwise too close to tell if one is within that margin. Signs are counted likewise. A percentage is null where the mean size is within the margin. Agreement between methods doesn't show that they're right.", "quantities": [{"quantity": "log₁₀ K of exchange, with 12 outer waters", "methods_and_checks": ["Single points in def2-TZVPD and SMD water, with any CCSD(T) in a local approximation (DLPNO) and near its basis limit, on B3LYP-D4's structures and vibrations of the lowest forms that a learned potential proposed, at 25 °C. Any CCSD(T) has ωB97M-V's outer waters. All methods share their arrangements, which scatter by about 6 kJ/mol a solute, so small differences between members may be chance. We found too few measured constants of this sort to check it. As a rough guide, this is the check of our binding constants. Against 553 binding constants that were measured, or follow from measured constants, ωB97M-V's values with 12 outer waters were 2.5 powers of ten off on average (50% of their mean size), with a mean error of +1.8."], "members": [{"member": "q = +2", "note": "[Zr(OH)₂(H₂O)₆]²⁺ + C₆H₆O ⇌ [Zr(C₆H₅O)(OH)(H₂O)₆]²⁺ + H₂O.", "ωB97M-V": 1.0, "PBE0-D3(BJ)": 2.0, "r²SCAN-D4": 0.8}, {"member": "q = 0", "note": "[Zr(OH)₄(H₂O)₂] + C₆H₆O ⇌ [Zr(C₆H₅O)(OH)₃(H₂O)₂] + H₂O.", "ωB97M-V": 3.2, "PBE0-D3(BJ)": 3.3, "r²SCAN-D4": 2.6, "CCSD(T)": 3.6}], "agreement": {"margin": 0.5, "all methods": {"on_each_member's_sign": {"agree": 2, "disagree": 0}, "on_each_pair's_order": {"agree": 1, "disagree": 0}}, "PBE0-D3(BJ) against ωB97M-V": {"on_each_member's_sign": {"agree": 2, "disagree": 0}, "on_each_pair's_order": {"agree": 1, "disagree": 0}, "mean_difference": 0.55, "mean_absolute_difference_as_percent_of_the_mean_size": 26.2, "mean_absolute_difference_in_changes_between_members_as_percent_of_their_mean_size": 40.9}, "r²SCAN-D4 against ωB97M-V": {"on_each_member's_sign": {"agree": 2, "disagree": 0}, "on_each_pair's_order": {"agree": 1, "disagree": 0}, "mean_difference": -0.4, "mean_absolute_difference_as_percent_of_the_mean_size": 19.0, "mean_absolute_difference_in_changes_between_members_as_percent_of_their_mean_size": 18.2}}}, {"quantity": "log₁₀ K of exchange, with no outer waters", "methods_and_checks": ["Single points in def2-TZVPD and SMD water, with any CCSD(T) in a local approximation (DLPNO) and near its basis limit, on B3LYP-D4's structures and vibrations of the lowest forms that a learned potential proposed, at 25 °C. Each species' form was chosen by ωB97M-V, allowing for outer waters, and so needn't be its lowest without them, or in another method. We found too few measured constants of this sort to check it. As a rough guide, this is the check of our binding constants. Against 553 binding constants that were measured, or follow from measured constants, ωB97M-V's values with no outer waters were 9.3 powers of ten off on average (185% of their mean size), with a mean error of +9.3."], "members": [{"member": "q = +2", "note": "[Zr(OH)₂(H₂O)₆]²⁺ + C₆H₆O ⇌ [Zr(C₆H₅O)(OH)(H₂O)₆]²⁺ + H₂O.", "ωB97M-V": 1.0, "PBE0-D3(BJ)": 1.6, "r²SCAN-D4": 0.9, "LC-ωPBE-D3(BJ)": 1.6}, {"member": "q = 0", "note": "[Zr(OH)₄(H₂O)₂] + C₆H₆O ⇌ [Zr(C₆H₅O)(OH)₃(H₂O)₂] + H₂O.", "ωB97M-V": 2.0, "PBE0-D3(BJ)": 2.7, "r²SCAN-D4": 2.4, "LC-ωPBE-D3(BJ)": 2.4, "CCSD(T)": 2.4}], "agreement": {"margin": 0.5, "all methods": {"on_each_member's_sign": {"agree": 2, "disagree": 0}, "on_each_pair's_order": {"agree": 1, "disagree": 0}}, "PBE0-D3(BJ) against ωB97M-V": {"on_each_member's_sign": {"agree": 2, "disagree": 0}, "on_each_pair's_order": {"agree": 1, "disagree": 0}, "mean_difference": 0.65, "mean_absolute_difference_as_percent_of_the_mean_size": 43.3, "mean_absolute_difference_in_changes_between_members_as_percent_of_their_mean_size": 10.0}, "r²SCAN-D4 against ωB97M-V": {"on_each_member's_sign": {"agree": 2, "disagree": 0}, "on_each_pair's_order": {"agree": 1, "disagree": 0}, "mean_difference": 0.15, "mean_absolute_difference_as_percent_of_the_mean_size": 16.7, "mean_absolute_difference_in_changes_between_members_as_percent_of_their_mean_size": 50.0}, "LC-ωPBE-D3(BJ) against ωB97M-V": {"on_each_member's_sign": {"agree": 2, "disagree": 0}, "on_each_pair's_order": {"agree": 1, "disagree": 0}, "mean_difference": 0.5, "mean_absolute_difference_as_percent_of_the_mean_size": 33.3, "mean_absolute_difference_in_changes_between_members_as_percent_of_their_mean_size": 20.0}}}, {"quantity": "the product's shortest bond from the centre to that ligand, in Å", "methods_and_checks": ["B3LYP-D4 in C-PCM water, with no outer waters. Each species' form was chosen by ωB97M-V, allowing for outer waters, and so needn't be its lowest without them, or in another method."], "members": [{"member": "q = +2", "note": "In [Zr(C₆H₅O)(OH)(H₂O)₆]²⁺.", "B3LYP-D4": 2.001}, {"member": "q = 0", "note": "In [Zr(C₆H₅O)(OH)₃(H₂O)₂].", "B3LYP-D4": 2.043}]}]}